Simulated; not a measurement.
{"formula": "CrPd3", "space_group": "I4/mmm", "property": "relaxed structure and formation energy", "method": {"name": "r²SCAN", "program": "dft", "known_error": "On magnetic metals in our tests, it missed measured formation enthalpies by 0.08 eV per atom and volumes by 2% on average. Its competing phases and elements may have used any of our builds. Put on one zero, their energies agreed within 0.13 meV per atom in nine of ten, but about one magnetic run in fifty ended in another state."}, "notes": ["A learned potential took the relaxation's first steps, and DFT finished it. No distortion of lower symmetry was looked for, except any that an order of spins or orbitals brings, so the crystal may be unstable against one.", "The hull is built from a list of measured and predicted phases of these elements, in the same method. Most of those were relaxed by a learned potential and then loosely by DFT, which in a few left the potential's cell as it was.", "In our tests the cohesive energies of 22 transition metals missed by 0.4 eV per atom on average, and a compound carries its elements' errors in proportion.", "The states at the Fermi level are averaged over about 0.1 eV.", "A label such as Pd1 counts that element's sites, in the structure's order.", "r²SCAN puts the magnetic metals Cr, Fe and Co too low in energy beside many of their compounds, so one that has been made can seem unstable, most of all where that element is among its competing phases. In our tests, the formation energies of CoSb, Co₂P, Zr₂Co, HfCo₂, FeGe, FeSi and Cr₃Si lay about 0.1 to 0.2 eV per atom above measured ones, but those of Pt's alloys with Cr or Fe (CrPt₃, FePt, FePt₃ and Fe₃Pt) lay about as far below.", "r²SCAN can give a metal moments that are too large, or that the real one lacks, and can choose the wrong order."], "values": {"formation_energy_eV_per_atom": -0.145, "energy_above_hull_meV_per_atom": 15, "cohesive_energy_eV_per_atom": 4.09, "band_gap_eV": 0.0, "states_at_fermi_level_per_eV_per_atom": 1.02, "unenhanced_sommerfeld_coefficient_mJ_per_K2_per_mol_of_atoms": 2.41, "density_g_per_cm3": 10.45, "volume_Å3_per_atom": 14.74, "magnetic_order": "antiferromagnetic", "kind_of_order_is_decided_in_this_method": true, "net_moment_μB_per_formula_unit": 0.0, "dimensions_of_bonding": 3, "is_polar": false, "nearest_neighbours_Å": {"Cr–Pd": 2.75, "Pd–Pd": 2.75}, "neighbours": {"Cr": "12 Pd (4 at 2.75 and 8 at 2.76 Å) [cuboctahedron]", "Pd1": "4 Cr at 2.75 Å and 8 Pd at 2.76 Å [cuboctahedron]", "Pd2": "8 Pd (4 at 2.75 and 4 at 2.76 Å) and 4 Cr at 2.76 Å [cuboctahedron]"}, "shortest_distances_of_other_pairs_Å": {"Cr–Cr": 3.88}, "lowest_mixture_of_other_formulas": [{"formula": "Cr3Pd7", "space_group": "C2/m", "share_of_atoms": 0.556, "formation_energy_eV_per_atom": -0.159, "structure_is_from": "Alexandria"}, {"formula": "Cr3Pd13", "space_group": "Amm2", "share_of_atoms": 0.444, "formation_energy_eV_per_atom": -0.112, "structure_is_from": "Alexandria"}], "energy_above_that_mixture_meV_per_atom": -7}, "structure": {"cell": {"a": 3.882, "c": 7.826}, "sites": [["Cr", "2a", 0, 0, 0], ["Pd", "2b", 0, 0, 0.5], ["Pd", "4d", 0, 0.5, 0.25]], "relaxed_in": "r²SCAN", "before_relaxation": {"source": "a calculated one from the Alexandria database", "space_group": "I4/mmm", "cell": {"a": 3.94, "c": 7.739}, "sites": [["Cr", "2a", 0, 0, 0], ["Pd", "2b", 0, 0, 0.5], ["Pd", "4d", 0, 0.5, 0.25]]}}, "notes_on_the_results": {"notes": ["The formation energy is relative to antiferromagnetic bcc Cr and fcc Pd (ferromagnetic in r²SCAN, unlike the real metal; the moments lower that metal by about 10 meV per Pd atom).", "The crystal lies 15 meV per atom above another structure of this formula, one from the Materials Project in space group Pm-3m. That structure has a formation energy of −0.161 eV per atom and 14.7 Å³ per atom, and is listed with 4 atoms in its primitive cell. On its own mesh of k-points, that structure's gap is zero in r²SCAN.", "The relaxed crystal is itself among the listed phases, one built by analogy with a form of VPd₃."]}, "run_times": {"relaxation_and_ground_state": ["The learned potential PET-OMat, first guess at the structure, which DFT may not use (4 atoms): 8 s on 4 vCPUs (AMD EPYC).", "r²SCAN single point, 8 runs (spin-polarised): from 6 s (4 atoms, 147 k-points) to 35 s (8 atoms, 432 k-points, light settings) on 4 vCPUs (Intel Xeon), summing to 2.1 min.", "r²SCAN single point, 3 runs (spin-polarised): from 7 s (8 atoms, 500 k-points, light settings) to 26 s (16 atoms, 256 k-points, light settings) on 16 vCPUs, summing to 51 s.", "r²SCAN relaxation (4 atoms, 600 k-points, spin-polarised, 6 steps): 31 s on 4 vCPUs (Intel Xeon).", "r²SCAN relaxation, 2 runs (spin-polarised): 24 s (4 atoms, 3,456 k-points, 4 steps) and 27 s (8 atoms, 300 k-points, 7 steps) on 16 vCPUs (Intel Xeon).", "r²SCAN single point with band energies (8 atoms, 810 k-points, bands at 296 k-points, spin-polarised): 49 s on 16 vCPUs (Intel Xeon).", "Together these used 51 vCPU-minutes."]}}